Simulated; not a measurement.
{"formula": "Sr3Fe3NbSi2O14", "space_group": "P321", "property": "band gap", "method": {"name": "HSE06, without phonons or spin–orbit coupling", "program": "dft", "known_error": "In our tests on 44 magnetic insulators of 3d metals, HSE06 missed the measured gap, mostly an edge of absorption, by 0.7 eV on average, and was usually too wide."}, "notes": ["The least direct gap is taken within one spin.", "Excitations within a partly filled d shell can absorb light far below this gap.", "The remaining notes are on the crystal's structure and ground state.", "r²SCAN+U can choose the wrong magnetic order, or give one to a crystal that really has none."], "caution": "The crystal's structure or ground state is in some doubt; see the notes after the results.", "values": {"band_gap_eV": 4.07, "gap_type": "between opposite spins", "valence_top_at": "L", "conduction_bottom_at": "M", "least_direct_gap_eV": 4.31, "least_direct_gap_at": "L", "sizes_of_the_largest_moments_within_atomic_spheres_μB": {"Fe": 3.86, "O": 0.16}}, "measured": ["Measured: ordered moment 3.87 μB (for Fe, 1.8 K, neutron powder diffraction)."], "structure": {"cell": {"a": 8.321, "c": 5.141}, "sites": [["Sr", "3e", 0.4302, 0, 0], ["Fe", "3f", 0.752, 0, 0.5], ["Nb", "1a", 0, 0, 0], ["Si", "2d", "1/3", "2/3", 0.4606], ["O", "2d", "1/3", "2/3", 0.7718], ["O", "6g", 0.0841, 0.2187, 0.7688], ["O", "6g", 0.1669, 0.6923, 0.3289]], "relaxed_in": "r²SCAN+U (U = 2.5 eV on Fe)", "starting_structure": "a calculated one from the Materials Cloud three-dimensional crystals database, as copied in the data set Massive Atomic Diversity"}, "ground_state": {"method": "r²SCAN+U", "program": "dft", "energy_above_hull_meV_per_atom": 13, "band_gap_eV": 2.98, "magnetic_order": "ferrimagnetic", "kind_of_order_is_decided_in_this_method": false}, "notes_on_the_results": {"notes": ["The valence top is in the majority spin, and the conduction bottom in the other.", "The remaining notes are on the crystal's structure and ground state.", "The magnetic order is undecided, since most of the net moment is that of Fe spins, alone or in chains or layers, on which the other spins' couplings largely cancel, and no order was obtained that differs only in that these alternate.", "A non-collinear magnetic order, of which none was calculated, is likely to be lower."]}, "run_times": {"this_property": ["HSE06 single point with band energies (23 atoms, 30 k-points, bands at 2 k-points, spin-polarised): 3.6 min on 16 vCPUs (AMD EPYC)."]}}